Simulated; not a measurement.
{"formula": "NaCuSe", "space_group": "P4/nmm", "property": "band gap under pressure", "method": {"name": "r²SCAN, from cells of slightly less and more volume with the shape and atoms relaxed, at 0 K", "program": "dft", "known_error": "In our tests of r²SCAN on nine mostly stiff crystals without moments, the gap's dE/d ln V was on average 1.0 eV from the measured one and its dE/dP 7 meV per GPa, though a soft crystal's error per GPa can be many times that."}, "notes": ["The remaining notes are on the crystal's structure and ground state.", "A real form can lie above another if it is made at high pressure or temperature. DFT can also misrank two forms, as r²SCAN puts rutile above anatase, and hcp Co above bcc.", "r²SCAN puts Cu's and Ag's filled d levels too high, so such a compound's gap is typically 0.6 to 1.1 eV too narrow, and can close."], "caution": "The crystal's structure or ground state is in some doubt; see the notes after the results.", "structure": {"origin_choice": 2, "cell": {"a": 4.053, "c": 6.826}, "sites": [["Na", "2c", 0.25, 0.25, 0.338], ["Cu", "2a", 0.75, 0.25, 0], ["Se", "2c", 0.25, 0.25, 0.7772]], "relaxed_in": "r²SCAN", "starting_structure": "a measured one from the Crystallography Open Database"}, "values": {"gap_slope_with_pressure_meV_per_GPa": 67.1, "gap_slope_with_log_volume_eV": -3.09, "least_direct_gap_slope_with_log_volume_eV": -3.09, "hydrostatic_bulk_modulus_GPa": 46.1}, "ground_state": {"method": "r²SCAN", "program": "dft", "energy_above_hull_meV_per_atom": 41, "band_gap_eV": 0.57, "magnetic_order": "none"}, "notes_on_the_results": {"notes": ["With 2% less and more volume (steps of 0.02 in ln V), and the shape and atoms relaxed, the pressure changes by +0.97 and −0.87 GPa, which is a bulk modulus of 46.1 GPa. Each 1% of volume changes a by 0.31% and c by 0.38%.", "The r²SCAN gap changes by +63 meV when squeezed and by −61 meV when stretched, so dE/d ln V is −3.09 eV and dE/dP is 67.1 meV per GPa.", "The gap stays direct, so the least direct gap has nearly the same slope.", "The remaining notes are on the crystal's structure and ground state.", "Another structure of this formula, one built by analogy with a form of KCuSe, in space group P6_3/mmc, lies 16 meV per atom below the crystal."]}, "run_times": {"this_property": ["r²SCAN relaxation in a fixed cell, 5 runs (6 atoms, 384 k-points): from 13 s (1 step) to 18 s (4 steps) on 4 vCPUs (AMD EPYC), summing to 75 s.", "r²SCAN single point with band energies, 3 runs (6 atoms, 192 k-points, bands at 42 k-points): 5 to 12 s each on 4 vCPUs (AMD EPYC), summing to 23 s.", "Together these used 6.5 vCPU-minutes."]}}